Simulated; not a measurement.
{"formula": "Li3BO3", "space_group": "P2_1/c", "property": "Seebeck coefficient against doping and temperature", "of": {"carriers": "holes"}, "method": {"name": "Boltzmann equation at a constant relaxation time, on HSE06's bands with spin–orbit coupling, as our own script fitted them to its levels and r²SCAN's", "program": "The DFT code and BoltzTraP2 26.3.1", "known_error": "In our only tests with gaps over 1 eV in r²SCAN, on three oxides and TiCoSb, whose gaps reach 2.2 eV, it fell short of all 14 measured coefficients, typically by a third. Our checks add no k-points between the lines that a note describes, so a value can occasionally be off by several times what they show, above all where many bands cross near an edge, as in a supercell."}, "notes": ["Each mass is that of one parabolic band with as many holes and the same conductivity or Seebeck coefficient.", "The values without an axis are for grains of all orientations side by side. In so low a symmetry the axes are the conductivity's principal ones, which are found anew at each doping and temperature.", "While one sign of carrier conducts, the coefficient depends on how the relaxation time changes with energy, and not on its length. The second set of values has scattering in proportion to the density of states, which in doped crystals missed measurements by more, nearly always falling short, and sometimes had the wrong sign.", "Doping only moves the Fermi level in the static crystal's bands, which is crude at 10²¹ per cm³. Phonon drag and polarons are left out, and whether the crystal can be so doped or so heated isn't calculated.", "The remaining notes are on the crystal's structure and ground state.", "The gap in r²SCAN is typically 20 to 30% too narrow, by our tests."], "caution": "Some of these results are doubtful; see the notes after them.", "values": {"net_doping_per_cm3": [1e+18, 1e+19, 1e+20, 1e+21], "seebeck_coefficient_microvolt_per_K": {"300 K": [705, 507, 310, 125], "600 K": [776, 578, 380, 185], "900 K": [814, 616, 417, 220]}, "seebeck_coefficient_with_scattering_by_density_of_states_microvolt_per_K": {"300 K": [667, 469, 272, 85], "600 K": [733, 534, 336, 140], "900 K": [773, 575, 377, 178]}, "seebeck_coefficient_by_axis_microvolt_per_K": {"best conducting": {"300 K": [703, 505, 308, 122], "600 K": [776, 578, 380, 186], "900 K": [816, 618, 420, 223]}, "second": {"300 K": [701, 503, 306, 122], "600 K": [770, 572, 374, 178], "900 K": [805, 606, 408, 210]}, "third": {"300 K": [730, 532, 334, 145], "600 K": [799, 601, 402, 206], "900 K": [831, 632, 434, 235]}}, "conductivity_over_relaxation_time_1e18_per_ohm_m_s": {"300 K": [0.0067, 0.067, 0.66, 6.0], "600 K": [0.0049, 0.049, 0.48, 4.3], "900 K": [0.0034, 0.034, 0.34, 3.1]}, "conductivity_over_relaxation_time_by_axis_1e18_per_ohm_m_s": {"best conducting": {"300 K": [0.01, 0.1, 1.0, 9.3], "600 K": [0.0075, 0.075, 0.74, 6.7], "900 K": [0.0053, 0.053, 0.52, 4.8]}, "second": {"300 K": [0.0078, 0.077, 0.77, 6.8], "600 K": [0.0054, 0.054, 0.54, 4.8], "900 K": [0.0037, 0.037, 0.36, 3.3]}, "third": {"300 K": [0.0018, 0.018, 0.19, 1.9], "600 K": [0.0016, 0.016, 0.16, 1.6], "900 K": [0.0013, 0.013, 0.13, 1.2]}}, "fermi_level_below_the_valence_band_top_eV": {"300 K": [-0.15, -0.09, -0.03, 0.05], "600 K": [-0.36, -0.25, -0.12, 0.01], "900 K": [-0.6, -0.42, -0.24, -0.05]}, "conductivity_mass_in_electron_masses": {"300 K": [4.2, 4.2, 4.3, 4.7], "600 K": [5.8, 5.8, 5.9, 6.5], "900 K": [8.3, 8.3, 8.3, 9.1]}, "seebeck_mass_in_electron_masses": {"300 K": [5.1, 5.1, 5.1, 4.7], "600 K": [4.5, 4.5, 4.4, 4.2], "900 K": [4.0, 4.0, 4.0, 3.8]}, "highest_power_factor_over_relaxation_time_1e10_W_per_m_K2_s": {"300 K": 10, "600 K": 15, "900 K": 15}, "doping_at_that_power_factor_per_cm3": {"300 K": 6e+20, "600 K": 1e+21, "900 K": 1e+21}, "seebeck_coefficient_at_that_power_factor_microvolt_per_K": {"300 K": 165, "600 K": 185, "900 K": 220}, "gap_of_these_bands_eV": 7.27}, "structure": {"cell": {"a": 3.24, "b": 9.143, "c": 8.272, "beta": 101}, "sites": [["Li", "4e", 0.0087, 0.2324, 0.4826], ["Li", "4e", 0.2239, 0.0231, 0.8879], ["Li", "4e", 0.4076, 0.5729, 0.8671], ["B", "4e", 0.302, 0.1861, 0.2458], ["O", "4e", 0.1363, 0.1736, 0.7215], ["O", "4e", 0.2725, 0.0935, 0.1118], ["O", "4e", 0.4728, 0.1375, 0.4015]], "relaxed_in": "r²SCAN", "starting_structure": "a measured one from the Crystallography Open Database"}, "ground_state": {"method": "r²SCAN", "program": "dft", "energy_above_hull_meV_per_atom": 0, "magnetic_order": "none"}, "notes_on_the_results": {"notes": ["The bands are r²SCAN's, corrected by a fit to HSE06's own levels at 39 k-points. Near the edges the fit misses a point that is left out of it by about 2 meV, on average.", "The bands have a gap of 7.27 eV, against a gap of 6.13 eV in r²SCAN with spin–orbit coupling.", "Within 0.3 eV of their top, the valence bands have maxima at Γ (one valley) and at a point near k = (0.27, 0, 0) (2 valleys, 0.26 eV lower). Here k is in the reciprocal axes of the conventional cell. Valleys with a barrier of under 15 meV between them count as one. Where two bands cross, the interpolation can make the crossing look like a valley.", "The sums count the calculated bands' states within 1.2 eV of the band edges, with BoltzTraP2's limit on the Fermi function's argument (fd._FD_XMAX) set to 60. For the second set, our script finds the mean squared velocity at each energy in bins of 0.005 meV, on up to eight randomly shifted k-meshes.", "BoltzTraP2 interpolated the bands from 496 k-points that symmetry leaves distinct, and misses further points near the edges by about 1 meV. The crystal's lattice planes lie up to 9.1 Å apart, so each k-point near a band edge was put on a line of 12 across the zone, at right angles to those planes. As a check, the sums were repeated with lines of half as many, and with a Fourier series that is smoother from one line to the next, each time with other random shifts. That changes the given tables of Seebeck coefficients and conductivities by 4% or less, with a coefficient's size taken as at least 86 μV/K and at most 500.", "The highest power factor is sought among the dopings of 10¹⁷ to 10²¹ per cm³ that give the coefficient the carriers' own sign, and leave the Fermi level within 0.5 eV of the gap. At 600 and 900 K it is still rising at one of those limits."]}, "run_times": {"this_property": ["r²SCAN+SOC single point with band energies, 5 runs (28 atoms, 48 k-points): from 13 s (bands at 9 k-points) to 52 s (bands at 62 k-points) on 16 vCPUs (Intel Xeon), summing to 2.2 min.", "Gaussian-process model of a hybrid's correction to the bands, 3 runs: 1 s each on 4 vCPUs (AMD EPYC), summing to 3 s.", "HSE06+SOC single point with band energies, 2 runs (28 atoms, 20 k-points, light settings): 2.3 min (bands at 12 k-points) and 3.0 min (bands at 18 k-points) on 16 vCPUs (Intel Xeon).", "r²SCAN+SOC single point with band energies, 3 runs (28 atoms, 48 k-points): from 34 s (bands at 117 k-points) to 58 s (bands at 118 k-points) on 16 vCPUs (Intel Xeon), summing to 2.4 min.", "BoltzTraP2, band interpolation and Boltzmann transport, 3 runs (28 atoms, 18 bands): from 42 s to 60 s (both of those: 496 irreducible k-points) on 4 vCPUs (AMD EPYC), summing to 2.5 min.", "BoltzTraP2, band interpolation and search for valleys (28 atoms, 18 bands, 150 irreducible k-points): 3 s on 4 vCPUs (AMD EPYC).", "Together these used 2.8 vCPU-hours."]}}